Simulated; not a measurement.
{"property": "binding of a point defect to a dislocation", "host": "GaAs", "host_structure": "zinc-blende", "dislocation": "Lomer edge dislocation", "burgers_vector": "1/2⟨110⟩, 4.01 Å long", "line": "⟨110⟩", "glide_plane": "{001}", "core": "Ga core", "form": "5/7 ring (rings as seen along the line)", "defect": "Al in place of Ga", "series": ["Substitutes for Ga, and its vacancy, at the Lomer edge dislocation (Ga core) in GaAs, by defect", "Al in place of Ga at the dislocations of GaAs, by dislocation"], "definition": "The defect's energy in the perfect crystal less that at its best place found at the core, each over the same cell without it, so that a positive value means attraction. The defect is defined by the atoms added and removed, and may take any shape. The main value has the Fermi level 47% of the way up each method's own gap, which is about as near to the middle as the clean cores stay neutral in HSE06, and on each side the charge that HSE06 makes stable there, among those found. The cores' own bands keep their filling.", "cell": "A periodic cell of 560 atoms, 16.0 Å long along the line, has two straight dislocations of opposite sign. Each lies 20 Å from the nearest other, and the cell was strained to cancel its mean stress, except along the line. The two cores are chemically unlike, and can carry opposite charges, which shifts each one's electrostatic potential. One dislocation takes the defect.", "method": "Plane-wave PAW DFT in our DFT code, at 0 K, with no vibrations or spin–orbit coupling. Every run has a cutoff of 330 eV (the middle of its fade, and below the program's default for many elements), with our DFT code's larger frozen core for As, and Gaussian smearing of 0.01 eV. r²SCAN relaxed the structures, at its own lattice. The values in HSE06 and a dielectric-dependent r²SCAN hybrid (8.6% exact exchange, which is 1/ε∞ in r²SCAN) are single points on those. Each supercell's energy follows our DFT code's search for lower electronic states, magnetic ones included. The reference is a perfect supercell of 576 atoms with the same length along the line. Forces are under 0.02 eV/Å, at the k-point (¼, ¼, ¼). Charged cells have Kumagai and Oba's correction, with r²SCAN's static permittivity (a mean of 13.7), and the two cells are aligned by the potential at the atoms farthest from the cores. A charge counts only where our own test finds its carriers bound to the defect, and not spread through the cell or along a core. A carrier that only a hybrid's own relaxation would trap is missed.", "search": "At the core the learned potential PET-MAD made 54 relaxations, from unlike sites and from random leaps. At each charge of the main search another learned potential relaxed 32 starts. DFT relaxed 18 structures: the lowest of those and some sites picked for their strain or bonding, and at other charges its own lowest and some with a bond opened. The perfect crystal was searched likewise, with 3 in DFT.", "known_errors": "This kind of calculation missed its small check against measurements. In Si, r²SCAN binds neutral O 44% and neutral B 90% more strongly than measured, and neutral Au 53% more weakly, though measurements average over sites. A weaker check of sites, mostly against images of nitride alloys, passed with 9 of 10: in eight cases in GaN, AlN and diamond (four from one experiment) r²SCAN puts the solute on the observed side of the core, as its size alone would, and in GaN it picks the dislocation that gathers more Al, but not the one that gathers more Mg. Binding energies in other hosts, and the charge levels, are unchecked. In 15 repeats, a cell with 1.8 times the atoms changed r²SCAN's binding by 0.025 eV (3%) on average, and by up to 0.08 eV (20%) for a charged dopant in GaAs. In 5, a longer line changed it by 0.016 eV (1%) on average. In 29 random cases, two searches from different seeds, one twice as wide and neither with exchanges of atoms, gave main values within 0.05 eV in 25. For a vacancy and an interstitial in SiC they differed by 0.6 and 0.7 eV (19 and 66%). In 6 cases the energy at some charge differed by over 0.1 eV, so the other charges and the levels are less sure. On 67 bindings in 14 semiconductors, r²SCAN in VASP differed by 0.024 eV (2%) on average, and at most by 0.18 eV (43%), for Cu in InP. That leaves out five in which VASP ended in another spin state, and those in which it gave no value. In 58 tests of r²SCAN, PBEsol and RPBE on small cells, these settings gave forces within 0.5% of those at 600 eV with the default cores.", "doubts": ["Some of these results are doubtful; see the notes after them."], "charge": {"at_the_core": 0, "in_the_perfect_crystal": 0}, "binding_energy_eV": {"r²SCAN": 0.02, "HSE06": 0.02, "dielectric-dependent r²SCAN hybrid": 0.02}, "by_charge": {"+2": {"r²SCAN at the core": "4 As at 2.39–2.65 Å, 0.0 μB, but not stable while the clean core is neutral, so the core itself may hold these carriers", "r²SCAN in the perfect crystal": "leaves holes in a band"}, "0": {"r²SCAN at the core": "4 As at 2.41–2.57 Å, 0.0 μB", "r²SCAN in the perfect crystal": "4 As at 2.45 Å, 0.0 μB", "binding_eV": {"r²SCAN": 0.02, "HSE06": 0.02}}, "−2": {"r²SCAN at the core": "leaves electrons in a band", "r²SCAN in the perfect crystal": "leaves electrons in a band"}}, "charge_levels": {"about": "Transitions between the charges that count, in eV above the perfect crystal's valence edge, so with no shallow, hydrogen-like ones. HSE06 has only the charges that r²SCAN makes stable, or nearly so, in or near its gap, at the core or in the crystal. The core's are given only within the window in which the clean core stays neutral, as judged by the clean array's bands and by opening a bond to trap two carriers.", "r²SCAN": {"crystal's_gap": 0.96, "in_the_perfect_crystal": "none found", "window": [0.24, 0.37], "at_the_core": "none found", "binding_eV_with_the_Fermi_level_at_the_window's_ends": [0.02, 0.02]}, "HSE06": {"crystal's_gap": 1.36, "in_the_perfect_crystal": "none found", "window": [0.28, 0.69], "at_the_core": "none found", "binding_eV_with_the_Fermi_level_at_the_window's_ends": [0.02, 0.02]}}, "by_place": {"about": "r²SCAN's binding at each unlike place that it relaxed, with the charge 0 there and in the perfect crystal. ", "columns": ["x from the core's middle (Å)", "y", "the clean site's volume (% over the crystal's)", "nearest atoms", "binding (eV)"], "rows": [[5.0, -1.2, 1.5, "4 As at 2.41–2.57 Å", 0.02], [-9.1, -1.2, 1.5, "4 As at 2.41–2.57 Å", 0.01], [-2.4, 1.5, 10.4, "4 As at 2.47–2.69 Å", 0.01], [0.0, 4.2, 11.0, "4 As at 2.52–2.57 Å", 0.01], [-10.1, 7.5, 0.0, "4 As at 2.42–2.47 Å", 0.0, "between the dislocations"], [0.0, -4.4, -10.6, "4 As at 2.37–2.41 Å", -0.05], [1.3, -1.7, 1.9, "3 As + 1 Ga at 2.42–2.47 Å", -0.23]]}, "structures_in_r²SCAN": {"about": "Of the main states. Atoms are given in Å from the guest, with z along the line, and at the core y normal to {001}. The crystal's nearest neighbours are 2.45 Å apart. A Löwdin charge depends on its basis, and suits only a comparison of the two places.", "clean_core": {"period_ang": 4.01, "in_8.02_ang_of_line": {"rings_of_3_4_5_or_7_atoms": {"5": 4, "7": 4}, "atoms_without_their_four_usual_neighbours": {"Ga bonded to 3 As and 1 Ga": 4}}, "shortest_and_longest_bonds_ang": {"Ga–As": [2.37, 2.71], "Ga–Ga": [2.43, 2.44]}, "least_and_greatest_bond_angle_deg": [98, 133]}, "at_the_core": {"ang_from_the_core's_middle": 5.2, "side": "the extra half-plane's (compressed)", "clean_site's_Voronoi_volume_percent_over_the_crystal's": 1.5, "clean_site's_neighbours": {"As": 4}, "nearest_atoms": "4 As at 2.41–2.57 Å", "ang_off_its_site": 0.02, "host_atoms_that_moved_over_0.3_bonds": 0, "Lowdin_charge_e": 0.38, "moment_added_to_the_cell_muB": 0.0, "atoms": ["Al 0.00 0.00 0.00", "As 1.88 1.51 0.00", "As 0.45 -1.39 -2.00", "As 0.45 -1.39 2.00", "As -2.18 1.37 0.00", "Ga -3.83 -0.41 0.00", "Ga 1.52 2.92 2.00", "Ga 1.52 2.92 -2.00", "Ga -1.27 -3.04 -2.00", "Ga -1.27 -3.04 2.01", "Ga 0.02 0.00 -4.01", "Ga 0.02 0.00 4.01", "Ga 4.03 0.08 0.00", "As -3.22 -1.69 -2.00", "As -3.22 -1.69 2.01", "Ga 2.50 -2.80 2.01", "Ga 2.50 -2.80 -2.01", "Ga -2.62 2.74 -2.00", "Ga -2.62 2.74 2.01"]}, "in_the_perfect_crystal": {"nearest_atoms": "4 As at 2.45 Å", "ang_off_its_site": 0.0, "host_atoms_that_moved_over_0.3_bonds": 0, "Lowdin_charge_e": 0.36, "moment_added_to_the_cell_muB": 0.0, "relaxation_volume_from_the_cell's_pressure_ang3": 0.3, "atoms": ["Al 0.00 0.00 0.00", "As 0.00 2.45 0.00", "As -2.31 -0.82 0.00", "As 1.16 -0.82 -2.00", "As 1.16 -0.82 2.00", "Ga 1.16 -3.27 -2.01", "Ga -2.32 -3.27 0.00", "Ga 3.47 0.00 -2.01", "Ga -1.16 3.28 -2.00", "Ga -1.16 3.28 2.00", "Ga 0.00 0.00 -4.01", "Ga 1.16 -3.27 2.01", "Ga 0.00 0.00 4.01", "Ga 2.31 3.28 0.00", "Ga -3.47 0.00 -2.00", "Ga -3.47 0.00 2.00", "Ga 3.47 0.00 2.01"]}}, "notes_on_the_results": {"doubts": ["The defect is hardly bound or is repelled, so the value is only that of the best place tried, 5 Å from the core's middle, and would tend to zero farther out.", "In r²SCAN the clean cell would itself take up charge at that Fermi level, so the neutral line isn't the true reference there.", "So whatever happens over about 5 Å from a core may owe more to the cell than to a lone dislocation."]}, "run_times": ["r²SCAN relaxation of the host alone in the dipole's cell, with a search for lower electronic states, in our DFT code (560 atoms): 49 s on one H200.", "a search of a defect's sites and shapes, with the learned potential PET-MAD, 2 runs (560 to 576 atoms): 102 to 199 s each on 16 vCPUs (AMD EPYC, Intel Xeon).", "r²SCAN relaxation of the defect in the dipole's cell, with a search for lower electronic states, in our DFT code, 18 runs (560 atoms): 45 to 66 s each on one H100.", "relaxations with a learned potential, and not DFT, 6 runs (560 to 576 atoms): 3 to 5 s each on one shared H100.", "r²SCAN relaxation of the host after the guest has left, in the dipole's cell, with a search for lower electronic states, in our DFT code (560 atoms): 65 s on one H100.", "HSE06 single point of the defect in the dipole's cell, with a search for lower electronic states, in our DFT code, 3 runs (560 atoms): 91 to 92 s each on one H100.", "HSE06 single point of the host alone in the dipole's cell, with a search for lower electronic states, in our DFT code (560 atoms): 83 s on one H200.", "r²SCAN relaxation of carriers that the clean core traps, in the dipole's cell, with a search for lower electronic states, in our DFT code, 2 runs (560 atoms): 45 to 52 s each on one H200.", "HSE06 single point of carriers that the clean core traps, in the dipole's cell, with a search for lower electronic states, in our DFT code (560 atoms): 82 s on one H200.", "dielectric-dependent r²SCAN hybrid single point of the defect in the dipole's cell, with a search for lower electronic states, in our DFT code (560 atoms): 121 s on one H100.", "dielectric-dependent r²SCAN hybrid single point of the host alone in the dipole's cell, with a search for lower electronic states, in our DFT code (560 atoms): 116 s on one H200.", "r²SCAN relaxation of the host alone in the perfect supercell, with a search for lower electronic states, in our DFT code (576 atoms): 41 s on one H100.", "r²SCAN relaxation of the defect in the perfect supercell, with a search for lower electronic states, in our DFT code, 3 runs (576 atoms): 44 to 63 s each on one H100.", "HSE06 single point of the defect in the perfect supercell, with a search for lower electronic states, in our DFT code (576 atoms): 97 s on one H100.", "HSE06 single point of the host alone in the perfect supercell, with a search for lower electronic states, in our DFT code (576 atoms): 87 s on one H200.", "dielectric-dependent r²SCAN hybrid single point of the defect in the perfect supercell, with a search for lower electronic states, in our DFT code (576 atoms): 128 s on one H100.", "dielectric-dependent r²SCAN hybrid single point of the host alone in the perfect supercell, with a search for lower electronic states, in our DFT code (576 atoms): 114 s on one H200."]}